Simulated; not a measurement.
{"formula": "PbBiMnO6", "space_group": "P-31c", "property": "magnetic ground state among collinear orders", "method": {"name": "r²SCAN", "program": "dft", "known_error": "On oxides and halides that come out as metals without a U in our tests, it told rightly whether a magnet has a net moment or is an antiferromagnet in 25 of 44, and gave moments to 32 of 38 that have no magnetic order. Its competing phases and elements may have used any of our builds. Put on one zero, their energies agreed within 0.13 meV per atom in nine of ten, but about one magnetic run in fifty ended in another state."}, "notes": ["The moments are spins alone, and a site's is that within a sphere whose radius is about 0.4 of its atom's shortest bond.", "The values with spin–orbit coupling rest on a further run, with no atom moved and the spins started along c. All the others leave it out.", "Plain r²SCAN's moments in the antiferromagnetic metals that we tested were about right where the measured ones are large, but 1 to 2 μB too high where those are about 2 μB or less. Plain r²SCAN also gives moments, small or large, to many metals that have no magnetic order.", "Without a U, r²SCAN can turn an insulating oxide or halide with moments into a metal."], "caution": "Some of these results are doubtful; see the notes after them.", "structure": {"cell": {"a": 5.293, "c": 9.676}, "sites": [["Pb", "2b", 0, 0, 0], ["Bi", "2c", "1/3", "2/3", 0.25], ["Mn", "2d", "2/3", "1/3", 0.25], ["O", "12i", 0.0302, 0.3819, 0.6381]], "relaxed_in": "r²SCAN", "starting_structure": "a calculated one from the Alexandria database"}, "values": {"magnetic_order": "antiferromagnetic", "kind_of_order_is_decided_in_this_method": true, "net_moment_μB_per_formula_unit": 0.0, "site_moments_μB": {"Pb": [0.07, -0.07], "Mn": [2.43, -2.43], "O": [0.05, -0.05, 0.0]}, "with_spin_orbit": {"sizes_of_spin_moments_μB": {"Mn": 2.43}}, "without_it_on_the_same_k_points": {"sizes_of_spin_moments_μB": {"Mn": 2.43}}, "list_of_orders": [{"order": "the ground state's order (spins opposed in 2/3 of the Mn–Mn pairs at 5.29 Å and 2/3 at 5.73 Å)", "energy_meV_per_magnetic_atom": -3.0}, {"order": "parallel spins", "energy_meV_per_magnetic_atom": 0}, {"order": "spins opposed in 2/3 of the Mn–Mn pairs at 5.29 Å and half at 5.73 Å", "energy_meV_per_magnetic_atom": 0.1}, {"order": "spins opposed in 2/3 of the Mn–Mn pairs at 5.29 Å and 1/3 at 5.73 Å", "energy_meV_per_magnetic_atom": 3.3}]}, "ground_state": {"method": "r²SCAN", "program": "dft", "energy_above_hull_meV_per_atom": 110}, "notes_on_the_results": {"notes": ["By their coarse meshes of k-points, the list's energies can be several meV off.", "Spins are opposed in 2/3 of the Mn–Mn pairs at 5.29 Å and in 2/3 at 5.72 Å. The spins form alternating (110) layers, 2.6 Å apart.", "This is the lowest state found from 14 collinear starts. The list's distances and energies, per Mn, are from rougher runs with fewer k-points, on the structure relaxed from parallel spins. With the two compared states relaxed and with the full k-points, this state lies 6.0 meV per Mn below parallel spins. The list leaves out further states, from +10.8 up."]}}